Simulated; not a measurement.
{"formula": "BaCu2HfS4", "space_group": "I222", "property": "relaxed structure and formation energy", "method": {"name": "r²SCAN", "program": "dft", "known_error": "On compounds other than oxides and halides in our tests, it missed measured formation enthalpies by 0.06 eV per atom and volumes by 1.6% on average. Its competing phases and elements may have used one too. Put on one zero, their energies agreed within 0.13 meV per atom in nine of ten, but about one magnetic run in fifty ended in another state."}, "notes": ["A learned potential took the relaxation's first steps, and DFT finished it. No distortion of lower symmetry was looked for, except any that an order of spins or orbitals brings, so the crystal may be unstable against one.", "The values with spin–orbit coupling rest on a further run, with no atom moved. All the others leave it out.", "The hull is built from a list of measured and predicted phases of these elements, in the same method. Most of those were relaxed by a learned potential and then loosely by DFT, which in a few left the potential's cell as it was.", "In our tests the cohesive energies of 22 transition metals missed by 0.4 eV per atom on average, and a compound carries its elements' errors in proportion.", "The formation energy is relative to bcc Ba, fcc Cu, hcp Hf and orthorhombic S₈.", "Our list of phases has no other structure of this formula, so none was compared.", "r²SCAN puts Cu's and Ag's filled d levels too high, so such a compound's gap is typically 0.6 to 1.1 eV too narrow, and can close."], "structure": {"cell": {"a": 6.151, "b": 7.516, "c": 8.329}, "sites": [["Ba", "2a", 0, 0, 0], ["Cu", "4j", 0, 0.5, 0.1496], ["Hf", "2c", 0, 0, 0.5], ["S", "8k", 0.2227, 0.1786, 0.326]], "relaxed_in": "r²SCAN", "before_relaxation": {"source": "a calculated one from the Alexandria database", "space_group": "I222", "cell": {"a": 6.148, "b": 7.602, "c": 8.396}, "sites": [["Ba", "2a", 0, 0, 0], ["Cu", "4j", 0, 0.5, 0.1501], ["Hf", "2c", 0, 0, 0.5], ["S", "8k", 0.2216, 0.1784, 0.3261]]}}, "values": {"formation_energy_eV_per_atom": -1.342, "energy_above_hull_meV_per_atom": 83, "cohesive_energy_eV_per_atom": 4.84, "band_gap_eV": 1.63, "gap_is_direct": false, "least_direct_gap_eV": 1.81, "density_g_per_cm3": 4.93, "volume_Å3_per_atom": 24.06, "magnetic_order": "none", "formation_energy_with_spin_orbit_eV_per_atom": -1.34, "band_gap_with_spin_orbit_eV": 1.6, "least_direct_gap_with_spin_orbit_eV": 1.76, "dimensions_of_bonding": 3, "is_polar": false, "nearest_neighbours_Å": {"Cu–S": 2.18, "Hf–S": 2.4, "Ba–S": 3.29}, "neighbours": {"Ba": "8 S (4 at 3.29 and 4 at 3.32 Å)", "Cu": "4 S (2 at 2.18 and 2 at 3.14 Å, the nearest two 169° apart), 1 Cu at 2.49 Å and 2 Hf at 3.32 Å [CuS₄, all to one side, with angles of 80, 95, 124 and 169°; 2 more S at 3.46 Å]", "Hf": "4 S at 2.40 Å and 4 Cu at 3.32 Å [HfS₄ tetrahedron, angles 106 to 112°]", "S": "2 Cu at 2.18 and 3.14 Å, 1 Hf at 2.40 Å and 2 Ba at 3.29 and 3.32 Å"}, "shortest_distances_of_other_pairs_Å": {"Ba–Cu": 3.96}, "lowest_mixture_of_other_formulas": [{"formula": "Ba2Cu2HfS5", "space_group": "C2/m", "share_of_atoms": 0.625, "formation_energy_eV_per_atom": -1.663, "structure_is_by_analogy": true}, {"formula": "Cu2HfS3", "space_group": "P2_1/m", "share_of_atoms": 0.375, "formation_energy_eV_per_atom": -1.026, "structure_is_by_analogy": true}], "energy_above_that_mixture_meV_per_atom": 83}, "notes_on_the_results": {"notes": ["Through its 8 S, Ba shares edges with 8 Cu and 2 Hf, and corners with 8 Ba and 4 Hf. Through its 4 S, Cu shares edges with 4 Ba, and corners with 4 Cu (Cu–S–Cu 149°) and 4 Hf. Through its 4 S, Hf shares edges with 2 Ba, and corners with 4 Ba and 8 Cu.", "No moments survive from a start with parallel spins.", "The band gap is indirect, from the zone-boundary point k = (0, 0, 1) to a point near k = (0, 0.3, 0). The least direct gap lies at a point near k = (0.22, 0, 1). Here k is in the reciprocal axes of the conventional cell."]}, "run_times": {"relaxation_and_ground_state": ["The learned potential PET-MAD, first guess at the structure, which DFT may not use (8 atoms): 9 s on 4 vCPUs (AMD EPYC).", "r²SCAN single point, 3 runs (8 atoms): from 10 s (32 k-points) to 22 s (6×6×6 k-mesh) on 4 vCPUs (AMD EPYC), summing to 46 s.", "r²SCAN relaxation (8 atoms, 45 k-points, 5 steps): 15 s on 4 vCPUs (AMD EPYC).", "r²SCAN single point with band energies, 2 runs (8 atoms, 45 k-points): 16 s (bands at 31 k-points) and 25 s (bands at 71 k-points) on 4 vCPUs (AMD EPYC).", "r²SCAN+SOC single point with band energies (8 atoms, 32 k-points, bands at 12 k-points): 27 s on 4 vCPUs (AMD EPYC).", "Together these used 9.2 vCPU-minutes."]}}